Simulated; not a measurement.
{"formula": "Sr3ScCrO6", "space_group": "R-3c", "property": "phonon spectrum", "method": {"name": "harmonic phonons by finite displacements in r²SCAN+U", "program": "The DFT code for the forces and phonopy 4.13 for the interpolation, with our own scripts for the force constants and sums", "known_error": "In our tests of r²SCAN on magnetic insulators, mostly with a U, the highest optical frequency at Γ, without any longitudinal shift, was typically 1% from the measured one and at worst 35% (17 crystals), and the entropy, which lacks the spins' part, up to 22% too low (4)."}, "notes": ["The force constants are from frozen waves at 4 distinct wavevectors, on a superlattice that is at least 13 Å across.", "The LO–TO splitting is from Born charges and ε∞ found by perturbation theory with PBEsol+U, on the crystal as relaxed in PBEsol+U, with a U of 2.8 eV on Cr, so the longitudinal modes and the highest frequency are less sure than the rest.", "The sums over the modes are given whether or not the crystal survives to each temperature, and leave out anharmonicity, thermal expansion and the spins' part.", "An instability between the calculated wavevectors could be missed, as could a weak one to a uniform strain.", "The Debye temperature is that of a Debye spectrum with the same mean frequency, and can lie far from the usual one, which rests on the sound waves.", "The dispersion's lines are in the reciprocal axes of the conventional cell, and run from Γ up to the wave that doubles the primitive cell. A point with * is interpolated, which is least sure for the lowest branches, and can make a real mode imaginary. At ζ = 0 the longitudinal modes have their shift for that direction.", "Wavevectors q are in the reciprocal axes of the conventional cell.", "The remaining notes are on the crystal's structure and ground state.", "In our tests on oxides, the gap in r²SCAN with a U missed measured ones by 0.5 eV on average, and was about as often too wide as too narrow.", "r²SCAN+U can choose the wrong magnetic order, or give one to a crystal that really has none."], "structure": {"cell": {"a": 9.696, "c": 10.926}, "sites": [["Sr", "18e", 0.3659, 0, 0.25], ["Sc", "6a", 0, 0, 0.25], ["Cr", "6b", 0, 0, 0], ["O", "36f", 0.0194, 0.1698, 0.3846]], "relaxed_in": "r²SCAN+U (U = 1 eV on Cr)", "starting_structure": "a calculated one from the Materials Cloud three-dimensional crystals database, as copied in the data set Massive Atomic Diversity"}, "values": {"has_imaginary_modes": false, "highest_frequency_cm-1": 628, "optical_frequencies_at_gamma_cm-1": [117, 123, 123, 127, 129, 129, 130, 149, 149, 151, 162, 162, 164, 169, 169, 176, 202, 202, 207, 207, 213, 217, 224, 224, 234, 266, 272, 272, 276, 276, 306, 308, 330, 352, 352, 357, 357, 373, 373, 379, 379, 383, 383, 408, 408, 430, 432, 432, 442, 477, 477, 488, 488, 496, 510, 512, 530, 530, 532, 532, 559, 600, 621], "frequencies_at_zone_boundary_cm-1": {"q = (1/2, 0, 1/2)": [83, 83, 96, 96, 121, 121, 129, 129, 139, 139, 144, 144, 150, 150, 156, 156, 178, 178, 195, 195, 202, 202, 208, 208, 221, 221, 234, 234, 238, 238, 260, 260, 312, 312, 326, 326, 355, 355, 365, 365, 377, 377, 393, 393, 398, 398, 406, 406, 424, 424, 434, 434, 476, 476, 489, 489, 516, 516, 524, 524, 533, 533, 595, 595, 617, 617], "q = (0, 1/2, 1)": [98, 102, 105, 114, 118, 119, 120, 125, 131, 134, 140, 143, 145, 156, 161, 166, 168, 169, 177, 195, 200, 204, 208, 212, 215, 220, 236, 241, 257, 265, 270, 273, 285, 305, 305, 335, 345, 356, 356, 357, 364, 368, 380, 382, 382, 389, 400, 420, 428, 430, 447, 451, 469, 476, 481, 483, 519, 522, 524, 534, 541, 552, 571, 605, 613, 628], "q = (0, 0, 3/2)": [117, 117, 117, 117, 117, 117, 140, 140, 140, 140, 144, 144, 144, 144, 170, 170, 173, 173, 176, 176, 202, 202, 209, 209, 209, 209, 228, 228, 228, 228, 288, 288, 304, 304, 304, 304, 361, 361, 361, 361, 382, 382, 385, 385, 385, 385, 412, 412, 420, 420, 420, 420, 472, 472, 472, 472, 521, 521, 558, 558, 568, 568, 568, 568, 618, 618]}, "dispersion_cm-1": {"(ζ, 0, 0)": {"ζ = 0": [0, 0, 0, 117, 123, 123, 127, 129, 129, 130, 149, 149, 151, 162, 162, 164, 169, 169, 176, 202, 206, 207, 213, 217, 224, 224, 234, 263, 266, 272, 276, 276, 284, 306, 308, 330, 352, 352, 357, 357, 373, 374, 379, 379, 383, 384, 408, 408, 430, 432, 442, 448, 477, 488, 488, 496, 497, 510, 512, 530, 532, 532, 559, 600, 621, 621], "ζ = 3/4*": [92, 102, 104, 106, 115, 124, 129, 132, 134, 136, 141, 147, 148, 158, 159, 161, 168, 173, 174, 176, 190, 207, 208, 213, 221, 228, 228, 245, 252, 265, 273, 274, 288, 305, 306, 338, 348, 349, 356, 357, 367, 370, 378, 378, 387, 392, 403, 407, 430, 431, 446, 454, 468, 474, 480, 482, 512, 526, 527, 534, 540, 560, 576, 604, 607, 627], "ζ = 3/2": [98, 102, 105, 114, 118, 119, 120, 125, 131, 134, 140, 143, 145, 156, 161, 166, 168, 169, 177, 195, 200, 204, 208, 212, 215, 220, 236, 241, 257, 265, 270, 273, 285, 305, 305, 335, 345, 356, 356, 357, 364, 368, 380, 382, 382, 389, 400, 420, 428, 430, 447, 451, 469, 476, 481, 483, 519, 522, 524, 534, 541, 552, 571, 605, 613, 628]}, "(ζ, ζ, 0)": {"ζ = 0": [0, 0, 0, 117, 123, 123, 127, 129, 129, 130, 149, 149, 151, 162, 162, 164, 169, 169, 176, 202, 206, 207, 213, 217, 224, 224, 234, 263, 266, 272, 276, 276, 284, 306, 308, 330, 352, 352, 357, 357, 373, 374, 379, 379, 383, 384, 408, 408, 430, 432, 442, 448, 477, 488, 488, 496, 497, 510, 512, 530, 532, 532, 559, 600, 621, 621], "ζ = 1/3*": [73, 81, 107, 116, 119, 123, 124, 133, 134, 138, 140, 142, 147, 152, 154, 161, 167, 169, 179, 185, 196, 206, 213, 217, 220, 229, 243, 249, 257, 267, 269, 275, 275, 305, 306, 335, 346, 355, 357, 361, 365, 371, 376, 377, 387, 394, 396, 417, 427, 434, 445, 450, 472, 477, 483, 484, 517, 518, 523, 523, 548, 549, 565, 603, 617, 626], "ζ = 1/2": [98, 102, 105, 114, 118, 119, 120, 125, 131, 134, 140, 143, 145, 156, 161, 166, 168, 169, 177, 195, 200, 204, 208, 212, 215, 220, 236, 241, 257, 265, 270, 273, 285, 305, 305, 335, 345, 356, 356, 357, 364, 368, 380, 382, 382, 389, 400, 420, 428, 430, 447, 451, 469, 476, 481, 483, 519, 522, 524, 534, 541, 552, 571, 605, 613, 628]}, "(0, 0, ζ)": {"ζ = 0": [0, 0, 0, 117, 123, 123, 127, 129, 129, 130, 149, 149, 157, 161, 161, 164, 169, 169, 176, 202, 202, 207, 207, 213, 217, 224, 224, 234, 266, 272, 272, 276, 276, 306, 308, 352, 352, 357, 357, 373, 373, 379, 379, 383, 383, 408, 408, 430, 432, 432, 441, 477, 477, 481, 488, 488, 510, 512, 530, 530, 532, 532, 559, 600, 601, 621], "ζ = 3/4*": [77, 77, 112, 112, 114, 127, 127, 133, 133, 135, 136, 144, 153, 155, 160, 160, 174, 174, 176, 194, 202, 204, 204, 209, 209, 231, 231, 236, 236, 246, 263, 291, 291, 291, 341, 341, 355, 357, 358, 358, 367, 367, 382, 382, 389, 389, 410, 410, 426, 426, 437, 470, 470, 475, 485, 485, 513, 520, 520, 527, 532, 579, 579, 590, 613, 625], "ζ = 3/2": [117, 117, 117, 117, 117, 117, 140, 140, 140, 140, 144, 144, 144, 144, 170, 170, 173, 173, 176, 176, 202, 202, 209, 209, 209, 209, 228, 228, 228, 228, 288, 288, 304, 304, 304, 304, 361, 361, 361, 361, 382, 382, 385, 385, 385, 385, 412, 412, 420, 420, 420, 420, 472, 472, 472, 472, 521, 521, 558, 558, 568, 568, 568, 568, 618, 618]}}, "density_of_states": {"bin_width_cm-1": 40, "percent_of_modes": [0, 1, 6, 15, 9, 11, 6, 4, 7, 10, 8, 5, 5, 6, 2, 4]}, "mean_frequency_cm-1": 312, "mean_frequency_by_element_cm-1": {"Sr": 150, "Sc": 300, "Cr": 327, "O": 392}, "debye_temperature_of_the_mean_frequency_K": 598, "widest_gap_cm-1": 0, "zero_point_energy_meV_per_atom": 58.0, "vibrational_free_energy_meV_per_atom": {"50 K": 58, "100 K": 56, "200 K": 47, "298 K": 29, "600 K": -63, "1000 K": -241}, "vibrational_entropy_J_per_K_mol_atoms": {"50 K": 1.0, "100 K": 4.8, "200 K": 13.5, "298 K": 20.9, "600 K": 36.4, "1000 K": 48.7}, "isochoric_heat_capacity_J_per_K_mol_atoms": {"50 K": 2.8, "100 K": 8.6, "200 K": 16.6, "298 K": 20.3, "600 K": 23.6, "1000 K": 24.4}, "isochoric_specific_heat_at_298_K_J_per_g_K": 0.489, "mean_on_site_force_constant_N_per_m": {"Sr": 131, "Sc": 274, "Cr": 385, "O": 161}, "rms_displacement_along_one_axis_at_298_K_Å": {"Sr": 0.072, "Sc": 0.062, "Cr": 0.058, "O": 0.078}, "rms_displacement_along_one_axis_at_0_K_Å": {"Sr": 0.038, "Sc": 0.039, "Cr": 0.036, "O": 0.056}, "rms_displacement_by_axis_at_298_K_Å": {"Sr": {"c": 0.073, "perpendicular to c": 0.071}, "Sc": {"c": 0.058, "perpendicular to c": 0.064}, "Cr": {"c": 0.054, "perpendicular to c": 0.059}, "O": {"c": 0.073, "perpendicular to c": 0.081}}}, "ground_state": {"method": "r²SCAN+U", "program": "dft", "energy_above_hull_meV_per_atom": 0, "magnetic_order": "antiferromagnetic"}, "notes_on_the_results": {"notes": ["The optical frequencies at Γ are without the shift of the longitudinal modes, which takes none above the highest.", "The zone's boundary is listed only where a wave doubles the cell. The softest mode there has 66% of its kinetic energy on Sr and 17% on O, and moves the atoms mostly perpendicular to c. Sr moves furthest.", "The spectrum has no gap wider than 6 cm⁻¹.", "The forces are those of its calculated antiferromagnetic order at 0 K."]}, "run_times": {"this_property": ["r²SCAN+U single point, 57 runs (spin-polarised): from 11 s (22 atoms, 4×4×4 k-mesh) to 1.9 min (44 atoms, 32 k-points) on 16 vCPUs, summing to 56 min.", "PBEsol+U single point (22 atoms, 54 k-points, spin-polarised): 13 s on 4 vCPUs (AMD EPYC).", "PBEsol+U single point (22 atoms, 128 k-points, spin-polarised): 10 s on 16 vCPUs (AMD EPYC).", "PBEsol+U relaxation (22 atoms, 54 k-points, spin-polarised, 5 steps): 9 s on 16 vCPUs (AMD EPYC).", "PBEsol+U single point with band energies, 2 runs (22 atoms, 128 k-points, spin-polarised): 12 s (bands at 32 k-points) and 17 s (bands at 55 k-points) on 16 vCPUs (AMD EPYC).", "PBEsol+U DFPT permittivity and Born charges with their ground state (22 atoms, 54 k-points, spin-polarised): 2.3 min on 16 vCPUs (AMD EPYC).", "phonopy, phonon spectrum and thermal properties from given force constants (22 atoms): 6 s on 4 vCPUs (Intel Xeon).", "phonopy, phonon density of states from given force constants (22 atoms): 2 s on 4 vCPUs (Intel Xeon).", "phonopy, phonon dispersion from given force constants (22 atoms): 2 s on 4 vCPUs (Intel Xeon).", "Together these used 16 vCPU-hours."]}}